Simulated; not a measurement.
{"formula": "Ag3In2SbSe6", "space_group": "P-3m1", "property": "orbital make-up of the electronic states", "method": {"name": "r²SCAN, with Löwdin's projections of the states", "program": "our DFT code", "known_error": "In our tests on 61 crystals, our DFT code and VASP agreed within 0.05 eV on a centre and 1 point on a share nine times in ten, but another choice of orbitals often changes a share by 10 to 60% of itself, and typically moves a centre by 0.1 eV, or by 0.3 for an early metal's d and 0.7 for a metal's p."}, "notes": ["Our DFT code projects the states on free atoms' orbitals, made orthogonal by Löwdin's method, and our own script averages over energy, so counts and shares are approximate.", "A shell's centre is the mean energy of the middle 80% of its filled states, over all its element's atoms, and its marks are the means around their 10% and 90% points. Its count includes its share of the bonds, so a formally empty shell has one too.", "Energies are from the Fermi level, and states are counted down to −12 eV, or −17 for In 5s, In 5p, Sb 5s, Sb 5p and Se 4p. A shell may have gaps between its marks, so its centre is a mean and needn't be a level. Weight in a distant band can pull a mark far out, and the centre too.", "Densities of states are of both spins, and are converged to about 5%, except beside narrow peaks and in dips. Those at the Fermi level are averaged over about 0.1 eV, so beside a steep edge they take in its tail.", "The rest of the states lies in shells that aren't named, such as most elements' outer s, or in no orbital, as between the atoms. Most metals' empty p shells aren't projected on, so their neighbours' counts and shares take in part of that weight.", "These states are calculated without spin–orbit coupling, which would split In 5p, Sb 5p and Se 4p."], "values": {"filled_shells": {"Ag 4d": {"electrons_per_atom": 9.8, "centre_eV": -3.68, "lower_mark_eV": -4.6, "upper_mark_eV": -2.2}, "In 5s": {"electrons_per_atom": 1.1, "centre_eV": -5.71, "lower_mark_eV": -10.8, "upper_mark_eV": -2.6}, "In 5p": {"electrons_per_atom": 1.5, "centre_eV": null, "lower_mark_eV": null, "upper_mark_eV": -1.5}, "Sb 5s": {"electrons_per_atom": 1.9, "centre_eV": -8.63, "lower_mark_eV": -12.5, "upper_mark_eV": -1.6}, "Sb 5p": {"electrons_per_atom": 2.5, "centre_eV": null, "lower_mark_eV": null, "upper_mark_eV": -1.7}, "Se 4p": {"electrons_per_atom": 4.6, "centre_eV": -3.01, "lower_mark_eV": -5.7, "upper_mark_eV": -0.8}}, "states_at_the_fermi_level_per_eV_per_atom": 0.14, "mean_states_per_eV_per_atom_in_ranges_from_the_fermi_level": {"−1.5 to 0 eV": 0.52, "−0.3 to 0 eV": 0.18, "0 to 0.3 eV": 0.067, "0 to 1.5 eV": 0.14}, "shares_at_the_fermi_level_percent": {"Se 4p": 56, "Sb 5s": 10, "In 5s": 10, "Ag 4d": 8, "Sb 5p": 2, "In 5p": 1, "the rest": 12}, "states_at_the_fermi_level_per_eV_per_atom_of_its_element": {"Ag 4d": 0.044, "In 5s": 0.08, "In 5p": 0.012, "Sb 5s": 0.17, "Sb 5p": 0.039, "Se 4p": 0.15}}, "structure": {"cell": {"a": 3.997, "c": 19.867}, "sites": [["Ag", "1a", 0, 0, 0], ["Ag", "2d", "1/3", "2/3", 0.3287], ["In", "2d", "1/3", "2/3", 0.8349], ["Sb", "1b", 0, 0, 0.5], ["Se", "2c", 0, 0, 0.2462], ["Se", "2d", "1/3", "2/3", 0.0863], ["Se", "2d", "1/3", "2/3", 0.5862]], "relaxed_in": "r²SCAN", "starting_structure": "a calculated one from the Alexandria database"}, "ground_state": {"method": "r²SCAN", "program": "our DFT code", "energy_above_hull_meV_per_atom": 49, "magnetic_order": "none"}, "notes_on_the_results": {"notes": ["Part of In 5p lies far down, among the s bands, which pull its lower mark down to −13.4 eV, and can pull its centre too, which comes out at −6.12 eV, so neither is given as a value.", "Part of Sb 5p lies far down, among the s bands, which pull its lower mark down to −11.4 eV, and can pull its centre too, which comes out at −4.50 eV, so neither is given as a value.", "Within 1.5 eV of the Fermi level the density of states, per eV and atom and averaged over about 0.1 eV, is highest (0.77) at the lower end of that range. Within 1.5 eV of the Fermi level it is lowest (0.045) at +0.25 eV."]}, "run_times": {"this_property": ["Our DFT code, r²SCAN single point with density of states (12 atoms, 300 k-points, 1,444-point k-mesh for the density of states): 48 s on 16 vCPUs (Intel Xeon)."]}}